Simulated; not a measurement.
{"formula": "Pd2Zn3", "space_group": "R-3m", "property": "plasma frequency and Fermi velocity", "method": {"name": "r²SCAN", "program": "The DFT code and BoltzTraP2 26.3.1", "known_error": "In our tests on 28 metals, its plasma frequencies missed the measured ones by 13% in the median and were mostly too high, most of all in the magnets Fe and FeSn, at 1.7 and 2.6 times the measured."}, "notes": ["BoltzTraP2 interpolated the bands from 826 irreducible k-points. The sums over the Fermi surface are at 300 K, without spin–orbit coupling. The plasma frequency is Drude's, unscreened. All electrons are taken to have one mean free path λ, which isn't calculated. Correlations that make electrons heavier are left out."], "structure": {"cell": {"a": 4.199, "c": 13.798}, "sites": [["Pd", "6c", 0, 0, 0.3977], ["Zn", "3a", 0, 0, 0], ["Zn", "6c", 0, 0, 0.2012]], "relaxed_in": "r²SCAN", "starting_structure": "a calculated one from the Alexandria database"}, "values": {"plasma_frequency_eV": 6.55, "rms_fermi_velocity_1e5_m_per_s": 11.2, "resistivity_times_mean_free_path_1e-16_ohm_m2": 13.1, "lowest_plasma_frequency_eV": 4.9, "highest_plasma_frequency_eV": 7.24, "resistivity_times_mean_free_path_along_best_axis_1e-16_ohm_m2": 11.0, "resistivity_times_mean_free_path_along_worst_axis_1e-16_ohm_m2": 21.5}, "ground_state": {"method": "r²SCAN", "program": "dft", "energy_above_hull_meV_per_atom": 41, "magnetic_order": "none"}, "notes_on_the_results": {"notes": ["The plasma frequency is 7.24 eV in the ab plane and 4.90 along c, with a root mean square of 6.55. On their own k-mesh, these sums have 0.18 states per eV and atom at the Fermi level.", "The resistivity times λ is 11.0 × 10⁻¹⁶ Ω m² in the ab plane and 21.5 along c, with a harmonic mean of 13.1.", "The remaining notes are on the crystal's structure and ground state.", "The crystal's relaxation began in space group C2/m with 5 atoms in the primitive cell, and ended within 0.03 Å of the higher symmetry of space group R-3m."]}, "run_times": {"this_property": ["r²SCAN single point with band energies, 2 runs (5 atoms, 640 k-points): 30 s (bands at 256 k-points) and 30 s (bands at 320 k-points) on 4 vCPUs (Intel Xeon).", "r²SCAN single point with band energies (5 atoms, 640 k-points, bands at 826 k-points): 13 s on 16 vCPUs (Intel Xeon).", "BoltzTraP2, band interpolation and Boltzmann transport, 2 runs (5 atoms, 4 bands): 9 s (826 irreducible k-points) and 10 s (256 irreducible k-points) on 4 vCPUs (AMD EPYC).", "Together these used 8.7 vCPU-minutes."]}}